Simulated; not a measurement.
{"series": "ZrO2 with 1 Ca on cation sites, 1 anion vacancy and n uncompensated anion vacancies, in a cell of 32 formula units, stress-free", "what_changes": "the number n", "about": "These values are gathered from the members' own records, and the series may have further members that aren't given here. A pair of members is compared in the methods that have both. The methods disagree on it if two put it in opposite orders, each by more than any stated margin, and it's otherwise too close to tell if one is within that margin. Signs are counted likewise. A percentage is null where the mean size is within the margin. Agreement between methods doesn't show that they're right.", "quantities": [{"quantity": "the monoclinic (P2₁/c) phase's energy over the polar phase's, in meV per formula unit", "methods_and_checks": ["DFT, from structures that the learned potential PET-MAD proposed. Each semilocal functional has its own relaxations, and any other method is a single point on those of r²SCAN+rVV10. The nearest checks against measurements follow, for r²SCAN+rVV10. The tetragonal phase's energy over the monoclinic's at 0 K, against the heats of that change in hot HfO2 and ZrO2: 28% too high on 2 values (mark 30%); the change is 98% off. This missed our marks. Whether the dopants with which one lab found a high remanent polarisation (Y, La, Sr, Ba, Nd, Sm and Er) favour polar over monoclinic HfO2, at 6.25%, more than those with a low one (Al, Ga, In, Mg, Co and Ni): 42 of 42 pairs go the right way. This met our marks. The order within either group wasn't tested. Which way HfO2's phases move with more Y, Sr, Ba, Mg or Ce, against experiment: 5 of 6 go the right way. This met our marks. The wrong one is Mg's."], "members": [{"member": "n = 0 (Zr31CaO63)", "r²SCAN+rVV10": -28.9, "r²SCAN": -44.8, "PBEsol": -46.7, "LDA": -33.6, "HSE06": -57.9}, {"member": "n = 1 (Zr31CaO62)", "r²SCAN+rVV10": -22.2, "r²SCAN": -37.9, "PBEsol": -40.1, "LDA": -27.2, "HSE06": -49.9}, {"member": "n = 2 (Zr31CaO61)", "note": "Its own record lists a doubt. The search for electronic states lowered the monoclinic phase by 0.28 eV a cell in r²SCAN+rVV10, 0.30 eV a cell in r²SCAN, 0.13 eV a cell in PBEsol, 0.03 eV a cell in LDA and 0.31 eV a cell in HSE06. The lower energy is used, but the atoms weren't relaxed again in that state.", "r²SCAN": -41.1, "PBEsol": -41.1, "LDA": -28.3, "HSE06": -49.3}]}, {"quantity": "the tetragonal (P4₂/nmc) phase's energy over the polar phase's, in meV per formula unit", "methods_and_checks": ["DFT, from structures that the learned potential PET-MAD proposed. Each semilocal functional has its own relaxations, and any other method is a single point on those of r²SCAN+rVV10. The nearest checks against measurements follow, for r²SCAN+rVV10. The tetragonal phase's energy over the monoclinic's at 0 K, against the heats of that change in hot HfO2 and ZrO2: 28% too high on 2 values (mark 30%); the change is 98% off. This missed our marks. Whether the dopants with which one lab found a high remanent polarisation (Y, La, Sr, Ba, Nd, Sm and Er) favour polar over monoclinic HfO2, at 6.25%, more than those with a low one (Al, Ga, In, Mg, Co and Ni): 42 of 42 pairs go the right way. This met our marks. The order within either group wasn't tested. Which way HfO2's phases move with more Y, Sr, Ba, Mg or Ce, against experiment: 5 of 6 go the right way. This met our marks. The wrong one is Mg's."], "members": [{"member": "n = 0 (Zr31CaO63)", "r²SCAN+rVV10": 13.6, "r²SCAN": 18.8, "PBEsol": 13.6, "LDA": -4.3, "HSE06": 19.9}, {"member": "n = 1 (Zr31CaO62)", "r²SCAN+rVV10": 10.7, "r²SCAN": 15.5, "PBEsol": 10.9, "LDA": -6.4, "HSE06": 16.4}, {"member": "n = 2 (Zr31CaO61)", "r²SCAN+rVV10": 7.1, "r²SCAN": 12.3, "PBEsol": 7.8, "LDA": -9.4, "HSE06": 13.4}], "agreement": {"margin": 2.0, "all methods": {"on_each_member's_sign": {"agree": 0, "disagree": 3}, "on_each_pair's_order": {"agree": 3, "disagree": 0}}, "r²SCAN against r²SCAN+rVV10": {"on_each_member's_sign": {"agree": 3, "disagree": 0}, "on_each_pair's_order": {"agree": 3, "disagree": 0}, "mean_difference": 5.07, "mean_absolute_difference_as_percent_of_the_mean_size": 48.4, "mean_absolute_difference_in_changes_between_members_as_percent_of_their_mean_size": 6.2}, "PBEsol against r²SCAN+rVV10": {"on_each_member's_sign": {"agree": 3, "disagree": 0}, "on_each_pair's_order": {"agree": 3, "disagree": 0}, "mean_difference": 0.3, "mean_absolute_difference_as_percent_of_the_mean_size": 2.9, "mean_absolute_difference_in_changes_between_members_as_percent_of_their_mean_size": 10.8}, "LDA against r²SCAN+rVV10": {"on_each_member's_sign": {"agree": 0, "disagree": 3}, "on_each_pair's_order": {"agree": 3, "disagree": 0}, "mean_difference": -17.2, "mean_absolute_difference_as_percent_of_the_mean_size": 164.0, "mean_absolute_difference_in_changes_between_members_as_percent_of_their_mean_size": 21.5}, "HSE06 against r²SCAN+rVV10": {"on_each_member's_sign": {"agree": 3, "disagree": 0}, "on_each_pair's_order": {"agree": 3, "disagree": 0}, "mean_difference": 6.1, "mean_absolute_difference_as_percent_of_the_mean_size": 58.3, "mean_absolute_difference_in_changes_between_members_as_percent_of_their_mean_size": 9.2}}}, {"quantity": "the polar phase's gap, in eV", "methods_and_checks": ["DFT, from structures that the learned potential PET-MAD proposed. Each semilocal functional has its own relaxations, and any other method is a single point on those of r²SCAN+rVV10. The gap counts a defect's level. The nearest checks against measurements follow. The HSE06 gap, against a film of Hf0.5Zr0.5O2: 6% too high on 1 value (mark 10%). This met our marks."], "members": [{"member": "n = 0 (Zr31CaO63)", "r²SCAN+rVV10": 3.89, "r²SCAN": 3.95, "PBEsol": 3.49, "LDA": 3.46, "HSE06": 5.02}, {"member": "n = 1 (Zr31CaO62)", "r²SCAN+rVV10": 1.62, "r²SCAN": 1.65, "PBEsol": 1.37, "LDA": 1.3, "HSE06": 2.28}, {"member": "n = 2 (Zr31CaO61)", "r²SCAN+rVV10": 1.49, "r²SCAN": 1.51, "PBEsol": 1.2, "LDA": 1.15, "HSE06": 2.08}], "agreement": {"margin": 0.03, "all methods": {"on_each_member's_sign": {"agree": 3, "disagree": 0}, "on_each_pair's_order": {"agree": 3, "disagree": 0}}, "r²SCAN against r²SCAN+rVV10": {"on_each_member's_sign": {"agree": 3, "disagree": 0}, "on_each_pair's_order": {"agree": 3, "disagree": 0}, "mean_difference": 0.0367, "mean_absolute_difference_as_percent_of_the_mean_size": 1.6, "mean_absolute_difference_in_changes_between_members_as_percent_of_their_mean_size": 1.7}, "PBEsol against r²SCAN+rVV10": {"on_each_member's_sign": {"agree": 3, "disagree": 0}, "on_each_pair's_order": {"agree": 3, "disagree": 0}, "mean_difference": -0.313, "mean_absolute_difference_as_percent_of_the_mean_size": 13.4, "mean_absolute_difference_in_changes_between_members_as_percent_of_their_mean_size": 6.2}, "LDA against r²SCAN+rVV10": {"on_each_member's_sign": {"agree": 3, "disagree": 0}, "on_each_pair's_order": {"agree": 3, "disagree": 0}, "mean_difference": -0.363, "mean_absolute_difference_as_percent_of_the_mean_size": 15.6, "mean_absolute_difference_in_changes_between_members_as_percent_of_their_mean_size": 4.6}, "HSE06 against r²SCAN+rVV10": {"on_each_member's_sign": {"agree": 3, "disagree": 0}, "on_each_pair's_order": {"agree": 3, "disagree": 0}, "mean_difference": 0.793, "mean_absolute_difference_as_percent_of_the_mean_size": 34.0, "mean_absolute_difference_in_changes_between_members_as_percent_of_their_mean_size": 22.5}}}, {"quantity": "the barrier to uniform reversal by the tetragonal structure, in meV per formula unit", "methods_and_checks": ["DFT, from structures that the learned potential PET-MAD proposed. Each semilocal functional has its own relaxations, and any other method is a single point on those of r²SCAN+rVV10. A barrier is its top over the starting state, so it leaves out the larger climb from any lower structure on the way. Barriers have no measured values. The nearest checks against measurements follow, for r²SCAN+rVV10. The steepest slope of a uniform reversal's energy against its polarisation, on the route where it's least, against the coercive fields along c of (111) HfO2 films with Ce, Y or Zr: 7.7 times as large on 5 values (mark 50%). This missed our marks. Films switch by nuclei and moving walls."], "members": [{"member": "n = 0 (Zr31CaO63)", "r²SCAN+rVV10": 31.4, "r²SCAN": 31.0, "PBEsol": 30.8, "LDA": 27.3, "HSE06": 30.3}, {"member": "n = 1 (Zr31CaO62)", "r²SCAN+rVV10": 38.0, "r²SCAN": 36.8, "PBEsol": 37.2, "LDA": 35.3, "HSE06": 36.2}, {"member": "n = 2 (Zr31CaO61)", "r²SCAN+rVV10": 34.5, "r²SCAN": 34.0, "PBEsol": 34.8, "LDA": 31.8, "HSE06": 33.1}], "agreement": {"margin": 2.0, "all methods": {"on_each_member's_sign": {"agree": 3, "disagree": 0}, "on_each_pair's_order": {"agree": 3, "disagree": 0}}, "r²SCAN against r²SCAN+rVV10": {"on_each_member's_sign": {"agree": 3, "disagree": 0}, "on_each_pair's_order": {"agree": 3, "disagree": 0}, "mean_difference": -0.7, "mean_absolute_difference_as_percent_of_the_mean_size": 2.0, "mean_absolute_difference_in_changes_between_members_as_percent_of_their_mean_size": 12.1}, "PBEsol against r²SCAN+rVV10": {"on_each_member's_sign": {"agree": 3, "disagree": 0}, "on_each_pair's_order": {"agree": 3, "disagree": 0}, "mean_difference": -0.367, "mean_absolute_difference_as_percent_of_the_mean_size": 1.6, "mean_absolute_difference_in_changes_between_members_as_percent_of_their_mean_size": 16.7}, "LDA against r²SCAN+rVV10": {"on_each_member's_sign": {"agree": 3, "disagree": 0}, "on_each_pair's_order": {"agree": 3, "disagree": 0}, "mean_difference": -3.17, "mean_absolute_difference_as_percent_of_the_mean_size": 9.1, "mean_absolute_difference_in_changes_between_members_as_percent_of_their_mean_size": 21.2}, "HSE06 against r²SCAN+rVV10": {"on_each_member's_sign": {"agree": 3, "disagree": 0}, "on_each_pair's_order": {"agree": 3, "disagree": 0}, "mean_difference": -1.43, "mean_absolute_difference_as_percent_of_the_mean_size": 4.1, "mean_absolute_difference_in_changes_between_members_as_percent_of_their_mean_size": 10.6}}}, {"quantity": "the barrier to uniform reversal across the cation planes, in meV per formula unit", "methods_and_checks": ["DFT, from structures that the learned potential PET-MAD proposed. Each semilocal functional has its own relaxations, and any other method is a single point on those of r²SCAN+rVV10. A barrier is its top over the starting state, so it leaves out the larger climb from any lower structure on the way. Barriers have no measured values. The nearest checks against measurements follow, for r²SCAN+rVV10. The steepest slope of a uniform reversal's energy against its polarisation, on the route where it's least, against the coercive fields along c of (111) HfO2 films with Ce, Y or Zr: 7.7 times as large on 5 values (mark 50%). This missed our marks. Films switch by nuclei and moving walls."], "members": [{"member": "n = 0 (Zr31CaO63)", "r²SCAN+rVV10": 131.4, "r²SCAN": 143.1, "PBEsol": 135.8, "LDA": 133.3, "HSE06": 163.3}, {"member": "n = 1 (Zr31CaO62)", "r²SCAN+rVV10": 127.2, "r²SCAN": 140.5, "PBEsol": 130.4, "LDA": 125.2, "HSE06": 162.0}, {"member": "n = 2 (Zr31CaO61)", "r²SCAN+rVV10": 124.2, "r²SCAN": 139.4, "PBEsol": 126.6, "LDA": 118.0, "HSE06": 161.5}], "agreement": {"margin": 2.0, "all methods": {"on_each_member's_sign": {"agree": 3, "disagree": 0}, "on_each_pair's_order": {"agree": 0, "disagree": 0, "too_close_to_tell": 3}}, "r²SCAN against r²SCAN+rVV10": {"on_each_member's_sign": {"agree": 3, "disagree": 0}, "on_each_pair's_order": {"agree": 2, "disagree": 0, "too_close_to_tell": 1}, "mean_difference": 13.4, "mean_absolute_difference_as_percent_of_the_mean_size": 10.5, "mean_absolute_difference_in_changes_between_members_as_percent_of_their_mean_size": 48.6}, "PBEsol against r²SCAN+rVV10": {"on_each_member's_sign": {"agree": 3, "disagree": 0}, "on_each_pair's_order": {"agree": 3, "disagree": 0}, "mean_difference": 3.33, "mean_absolute_difference_as_percent_of_the_mean_size": 2.6, "mean_absolute_difference_in_changes_between_members_as_percent_of_their_mean_size": 27.8}, "LDA against r²SCAN+rVV10": {"on_each_member's_sign": {"agree": 3, "disagree": 0}, "on_each_pair's_order": {"agree": 3, "disagree": 0}, "mean_difference": -2.1, "mean_absolute_difference_as_percent_of_the_mean_size": 2.6, "mean_absolute_difference_in_changes_between_members_as_percent_of_their_mean_size": 112.5}, "HSE06 against r²SCAN+rVV10": {"on_each_member's_sign": {"agree": 3, "disagree": 0}, "on_each_pair's_order": {"agree": 0, "disagree": 0, "too_close_to_tell": 3}, "mean_difference": 34.7, "mean_absolute_difference_as_percent_of_the_mean_size": 27.2, "mean_absolute_difference_in_changes_between_members_as_percent_of_their_mean_size": 75.0}}}, {"quantity": "the barrier on the lowest free path found, in meV per formula unit", "methods_and_checks": ["DFT, from structures that the learned potential PET-MAD proposed. Each semilocal functional has its own relaxations, and any other method is a single point on those of r²SCAN+rVV10. A barrier is its top over the starting state, so it leaves out the larger climb from any lower structure on the way. On a free path the rows of atoms needn't reverse in step, so its barrier depends on the cell's size. The main method is r²SCAN+rVV10. The other methods have only the saddle that is highest in the main one. Barriers have no measured values. The nearest checks against measurements follow, for r²SCAN+rVV10. The steepest slope of a uniform reversal's energy against its polarisation, on the route where it's least, against the coercive fields along c of (111) HfO2 films with Ce, Y or Zr: 7.7 times as large on 5 values (mark 50%). This missed our marks. Films switch by nuclei and moving walls."], "members": [{"member": "n = 0 (Zr31CaO63)", "r²SCAN+rVV10": 26.0, "PBEsol": 25.6, "LDA": 19.9}, {"member": "n = 1 (Zr31CaO62)", "note": "Its own record lists a doubt. ", "r²SCAN+rVV10": 30.6, "r²SCAN": 30.6, "PBEsol": 29.8, "LDA": 26.6, "HSE06": 30.1}, {"member": "n = 2 (Zr31CaO61)", "note": "Its own record lists a doubt. In r²SCAN and LDA no saddle was found near the free path's top, so it has no value there. ", "r²SCAN+rVV10": 28.0, "PBEsol": 28.0, "HSE06": 28.5}]}, {"quantity": "the polarisation that reverses by the tetragonal structure, in μC/cm²", "methods_and_checks": ["DFT, from structures that the learned potential PET-MAD proposed. Each semilocal functional has its own relaxations, and any other method is a single point on those of r²SCAN+rVV10. The nearest checks against measurements follow, for r²SCAN+rVV10. The polarisation by the tetragonal route, against spontaneous ones inferred from Y-doped HfO2 films: 12% off on 3 values (mark 20%). This met our marks. That polarisation, against √3 times the remanent one of (111) HfO2 films with Ce, Y or Zr: 2.1 times as large on 5 values (mark 20%); the changes are 46% off; 2 of 2 go the right way. This missed our marks. A remanent value counts only the part of a film that is polar and switches."], "members": [{"member": "n = 0 (Zr31CaO63)", "r²SCAN+rVV10": 48.4, "r²SCAN": 46.7, "PBEsol": 49.3, "LDA": 50.8}, {"member": "n = 1 (Zr31CaO62)", "r²SCAN+rVV10": 48.6, "r²SCAN": 46.7, "PBEsol": 49.5, "LDA": 51.1}, {"member": "n = 2 (Zr31CaO61)", "r²SCAN+rVV10": 47.0, "r²SCAN": 45.6, "PBEsol": 48.7, "LDA": 50.1}], "agreement": {"margin": 0.3, "all methods": {"on_each_member's_sign": {"agree": 3, "disagree": 0}, "on_each_pair's_order": {"agree": 2, "disagree": 0, "too_close_to_tell": 1}}, "r²SCAN against r²SCAN+rVV10": {"on_each_member's_sign": {"agree": 3, "disagree": 0}, "on_each_pair's_order": {"agree": 2, "disagree": 0, "too_close_to_tell": 1}, "mean_difference": -1.67, "mean_absolute_difference_as_percent_of_the_mean_size": 3.5, "mean_absolute_difference_in_changes_between_members_as_percent_of_their_mean_size": 31.2}, "PBEsol against r²SCAN+rVV10": {"on_each_member's_sign": {"agree": 3, "disagree": 0}, "on_each_pair's_order": {"agree": 2, "disagree": 0, "too_close_to_tell": 1}, "mean_difference": 1.17, "mean_absolute_difference_as_percent_of_the_mean_size": 2.4, "mean_absolute_difference_in_changes_between_members_as_percent_of_their_mean_size": 50.0}, "LDA against r²SCAN+rVV10": {"on_each_member's_sign": {"agree": 3, "disagree": 0}, "on_each_pair's_order": {"agree": 2, "disagree": 0, "too_close_to_tell": 1}, "mean_difference": 2.67, "mean_absolute_difference_as_percent_of_the_mean_size": 5.6, "mean_absolute_difference_in_changes_between_members_as_percent_of_their_mean_size": 43.8}}}, {"quantity": "the polarisation that reverses across the cation planes, in μC/cm²", "methods_and_checks": ["DFT, from structures that the learned potential PET-MAD proposed. Each semilocal functional has its own relaxations, and any other method is a single point on those of r²SCAN+rVV10. The nearest checks against measurements follow, for r²SCAN+rVV10. The polarisation by the tetragonal route, against spontaneous ones inferred from Y-doped HfO2 films: 12% off on 3 values (mark 20%). This met our marks. That polarisation, against √3 times the remanent one of (111) HfO2 films with Ce, Y or Zr: 2.1 times as large on 5 values (mark 20%); the changes are 46% off; 2 of 2 go the right way. This missed our marks. A remanent value counts only the part of a film that is polar and switches."], "members": [{"member": "n = 0 (Zr31CaO63)", "r²SCAN+rVV10": 65.4, "r²SCAN": 66.6, "PBEsol": 65.2, "LDA": 65.4}, {"member": "n = 1 (Zr31CaO62)", "r²SCAN+rVV10": 65.5, "r²SCAN": 66.7, "PBEsol": 65.2, "LDA": 65.4}, {"member": "n = 2 (Zr31CaO61)", "r²SCAN+rVV10": 65.3, "r²SCAN": 66.7, "PBEsol": 64.9, "LDA": 64.9}], "agreement": {"margin": 0.3, "all methods": {"on_each_member's_sign": {"agree": 3, "disagree": 0}, "on_each_pair's_order": {"agree": 0, "disagree": 0, "too_close_to_tell": 3}}, "r²SCAN against r²SCAN+rVV10": {"on_each_member's_sign": {"agree": 3, "disagree": 0}, "on_each_pair's_order": {"agree": 0, "disagree": 0, "too_close_to_tell": 3}, "mean_difference": 1.27, "mean_absolute_difference_as_percent_of_the_mean_size": 1.9, "mean_absolute_difference_in_changes_between_members_as_percent_of_their_mean_size": null}, "PBEsol against r²SCAN+rVV10": {"on_each_member's_sign": {"agree": 3, "disagree": 0}, "on_each_pair's_order": {"agree": 0, "disagree": 0, "too_close_to_tell": 3}, "mean_difference": -0.3, "mean_absolute_difference_as_percent_of_the_mean_size": 0.5, "mean_absolute_difference_in_changes_between_members_as_percent_of_their_mean_size": null}, "LDA against r²SCAN+rVV10": {"on_each_member's_sign": {"agree": 3, "disagree": 0}, "on_each_pair's_order": {"agree": 0, "disagree": 0, "too_close_to_tell": 3}, "mean_difference": -0.167, "mean_absolute_difference_as_percent_of_the_mean_size": 0.3, "mean_absolute_difference_in_changes_between_members_as_percent_of_their_mean_size": null}}}]}